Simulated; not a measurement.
{"formula": "Zn3InAlO6", "space_group": "R3m", "property": "band gap under pressure", "method": {"name": "r²SCAN, from cells of slightly less and more volume with the shape and atoms relaxed, at 0 K", "program": "dft", "known_error": "In our tests of r²SCAN on nine mostly stiff crystals without moments, the gap's dE/d ln V was on average 1.0 eV from the measured one and its dE/dP 7 meV per GPa, though a soft crystal's error per GPa can be many times that."}, "notes": ["The remaining notes are on the crystal's structure and ground state.", "The gap of an oxide of Zn, Cd, In or tetravalent Sn in r²SCAN is often half the real one."], "values": {"gap_slope_with_pressure_meV_per_GPa": 16.0, "gap_slope_with_log_volume_eV": -2.74, "least_direct_gap_slope_with_log_volume_eV": -2.74, "hydrostatic_bulk_modulus_GPa": 171}, "structure": {"cell": {"a": 3.249, "c": 41.285}, "sites": [["Zn", "3a", 0, 0, 0], ["Zn", "3a", 0, 0, 0.1222], ["Zn", "3a", 0, 0, 0.5184], ["In", "3a", 0, 0, 0.2592], ["Al", "3a", 0, 0, 0.3944], ["O", "3a", 0, 0, 0.0612], ["O", "3a", 0, 0, 0.1699], ["O", "3a", 0, 0, 0.349], ["O", "3a", 0, 0, 0.44], ["O", "3a", 0, 0, 0.5659], ["O", "3a", 0, 0, 0.9527]], "relaxed_in": "r²SCAN", "starting_structure": "a calculated one, made by putting other elements into a structure from the Materials Project or the Crystallography Open Database and relaxing it with the learned potential PET-OMat"}, "ground_state": {"method": "r²SCAN", "program": "dft", "energy_above_hull_meV_per_atom": 33, "band_gap_eV": 1.87, "magnetic_order": "none"}, "notes_on_the_results": {"notes": ["With 2% less and more volume (steps of 0.02 in ln V), and the shape and atoms relaxed, the pressure changes by +3.57 and −3.27 GPa, which is a bulk modulus of 171 GPa. Each 1% of volume changes a by 0.35% and c by 0.29%.", "The r²SCAN gap changes by +54 meV when squeezed and by −55 meV when stretched, so dE/d ln V is −2.74 eV and dE/dP is 16.0 meV per GPa.", "The gap stays direct, so the least direct gap has nearly the same slope."]}, "run_times": {"this_property": ["r²SCAN relaxation in a fixed cell, 5 runs (11 atoms, 361 k-points): from 9 s (3 steps) to 15 s (5 steps) on 16 vCPUs (AMD EPYC), summing to 57 s.", "r²SCAN single point with band energies, 3 runs (11 atoms, 100 k-points): from 10 s to 15 s (both of those: bands at 35 k-points) on 4 vCPUs (AMD EPYC), summing to 36 s.", "Together these used 18 vCPU-minutes."]}}